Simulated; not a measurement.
{"formula": "TiPtGe", "space_group": "F-43m", "property": "point defect", "of": {"defect": "B on Ge's site"}, "method": {"name": "r²SCAN supercell at one k-point, searched from several starting structures in PBEsol, corrected for its size, and set against HSE06's band edges", "program": "VASP 6.6.1, with our DFT code for the band edges and the permittivity, and pydefect 0.10.1 for the correction", "known_error": "Twenty-four acceptors' levels were 0.26 eV from measured ones on average, and mostly too deep; formation energies were 0.5 eV off for Schottky and Frenkel pairs, nearly all in halides, and a like calculation of neutral oxygen vacancies was 0.8 eV off."}, "notes": ["Charges from +1 to −1 were calculated, in a supercell of 48 atoms whose images lie 10.3 Å apart. There, at one mean-value k-point, away from Γ, VASP relaxed seven defect structures with PBEsol, and then, with r²SCAN, the best at each charge that the defect held. A relaxation stops, often at its first step in the second functional, once it is predicted to gain under 4 meV more in the first or 8 meV in the second, and that gain is counted. One that runs out of steps may have up to 50 meV left. The size correction (after Kumagai and Oba) uses a static permittivity of 22.", "This method has missed carriers that trap themselves on low-spin Co in its oxides, so it may miss one on Pt here, and a level near a band edge may in truth be deeper.", "Only the nearest neighbours are listed, so longer bonds may be left out.", "The remaining notes are on the crystal's structure and ground state.", "In an intermetallic compound, boride, carbide or silicide of a transition metal, the gap in r²SCAN can be too wide as well as too narrow.", "With spin–orbit coupling a gap in r²SCAN is usually too narrow, so it needn't be nearer the real one than the gap without."], "caution": "Some of these results are doubtful; see the notes after them.", "values": {"host_band_gap_eV": 1.63, "stable_charges": [-1], "further_charges_may_be_stable": true, "transition_levels": [], "formation_energy_with_fermi_level_at_valence_band_top_eV": {"-1": 3.34}, "formation_energy_with_fermi_level_in_mid_gap_eV": 2.53, "growth_for_these_energies": {"favours_the_defect": "most", "chemical_potentials_from_elements_at_0_K_eV": {"B": -0.91, "Ge": -0.67}, "in_equilibrium_with": ["solid Ti₃Pt₅ from the Materials Project", "solid TiB₂ from the Materials Project", "solid TiPt₃ from the Materials Project"]}}, "structure": {"cell": {"a": 5.948}, "sites": [["Ti", "4a", 0, 0, 0], ["Pt", "4c", 0.25, 0.25, 0.25], ["Ge", "4b", 0.5, 0.5, 0.5]], "relaxed_in": "r²SCAN", "starting_structure": "a calculated one from the Materials Project"}, "ground_state": {"method": "r²SCAN", "program": "our DFT code", "energy_above_hull_meV_per_atom": 0, "magnetic_order": "none"}, "notes_on_the_results": {"notes": ["Aligned by the mean electrostatic potential, HSE06's valence-band top lies 0.20 eV below r²SCAN's, and its conduction-band bottom 0.33 eV above r²SCAN's, whose gap is 1.09 eV with the supercell's settings. These values leave out spin–orbit coupling, which narrows the ground state's gap by 0.13 eV. Unless it is said below, a deep level stays put while those edges move, so its depth changes by that edge's shift.", "At a charge of −1, it has 4 Pt at 2.47 to 2.49 Å and 6 Ti at 2.92 Å, where Ge had 4 Pt at 2.58 Å and 6 Ti at 2.97 Å. At a charge of +1, it has 3 Pt at 2.27 Å and 3 Ti at 2.64 to 2.67 Å, where Ge had 4 Pt at 2.58 Å and 6 Ti at 2.97 Å (of which 3 Ti are now 3.37 to 3.44 Å away and 1 Pt is now 3.21 Å away), and lies 0.6 Å off the site.", "The energy at a charge of +1 turns on whether one of its orbitals shifts with a band edge from r²SCAN to HSE06, so neither that nor its levels are settled. Whether a charge more positive than −1 is stable isn't known, since that turns on an energy that this method can't give.", "These numbers aren't settled, and are only for information. With the Fermi level at the valence-band top, the formation energy came out at 3.02 eV at a charge of +1. Counted from the valence-band top, the runs put the level (+1/−1) at 0.16 eV."]}, "run_times": {"this_property": ["Our DFT code, r²SCAN single point (3 atoms, 6×6×6 k-mesh): 4 s on 4 vCPUs (AMD EPYC).", "Our DFT code, HSE06 single point with band energies (3 atoms, 7×7×7 k-mesh, bands at 3 k-points): 24 s on 16 vCPUs (AMD EPYC).", "Our DFT code, r²SCAN single point with band energies (3 atoms, 7×7×7 k-mesh, bands at 4 k-points): 6 s on 4 vCPUs (AMD EPYC).", "Our DFT code, r²SCAN DFPT Γ-point phonons, permittivity and Born charges with their ground state (3 atoms, 7×7×7 k-mesh, further k-points of its own for the field's response): 13 s on 4 vCPUs (AMD EPYC).", "pydefect, finite-size charge corrections, 6 runs: 2 to 3 s each on 4 vCPUs, summing to 15 s.", "Its runs, timed or not, include those on the perfect crystal, and any on an element, but not those behind its hull of competing phases."]}}